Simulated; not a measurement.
{"formula": "KIO4", "space_group": "I4_1/a", "property": "the electronic and static permittivities, Born charges and optical vibrations at Γ", "method": {"name": "a repeat of the dielectric response, starting from the crystal as relaxed in r²SCAN", "program": "VASP 6.6.1", "run_in": "r²SCAN", "the_first_calculation_was_run_in": "r²SCAN", "as_run": ["VASP calculated the response to a field from finite fields, and the vibrations at Γ from displacements in r²SCAN, for the crystal as our DFT code relaxed it."], "by_quantity": ["birefringence: r²SCAN, of the electrons alone, at long wavelengths; in size", "refractive index: r²SCAN, of the electrons alone, at long wavelengths"], "the_first_calculation_in_general": "Perturbation theory gives the electronic permittivity and, except in most magnets, the Born charges. Where it can't take the ground state's functional, another stands in. Harmonic vibrations give the ions' part. Against measurements, r²SCAN's electronic permittivity was typically 5% off (HSE06's 2%), at worst 31% high or 66% low, and the top frequency 3%. Across 120 crystals, r²SCAN's static permittivity was typically 4% off below 20, and 21% above. Our DFT code gives the electrons' response and force constants. A repeat uses VASP. Our own scripts take slopes where runs give only forces or Berry phases, impose symmetry and sum rules, find the modes, and apply Gonze and Lee's formulas.", "caveats": ["VASP's response to a field is on a fixed k-mesh, and unlike our DFT code's has no test of its own error."]}, "notes": ["VASP calculated the response to a field from finite fields, and the vibrations at Γ from displacements in r²SCAN, for the crystal as our DFT code relaxed it.", "VASP's response to a field is on a fixed k-mesh, and unlike our DFT code's has no test of its own error. We set its finite fields up to 2.5 times as strong as those from which VASP warns of tunnelling."], "values": {"electronic_permittivity": 2.63, "static_permittivity": 5.7, "refractive_index": 1.622, "birefringence": 0.031, "lowest_optical_vibration_at_Γ_in_cm⁻¹": 70, "highest_vibration_at_Γ_without_the_longitudinal_shift_in_cm⁻¹": 853, "highest_vibration_at_Γ_with_the_longitudinal_shift_in_cm⁻¹": 878}, "structure": {"origin_choice": 2, "cell": {"a": 5.745, "c": 12.479}, "sites": [["K", "4a", 0, 0.25, 0.125], ["I", "4b", 0, 0.25, 0.625], ["O", "16f", 0.1334, 0.0313, 0.7046]], "relaxed_in": "r²SCAN", "starting_structure": "a calculated one from the Materials Project"}, "notes_on_the_results": {"notes": ["Electronic permittivity ε∞, with the ions held: 2.60 in the plane of a and b and 2.70 along c, with a mean of 2.63. Well below the gap and above the vibrations, the mean gives a refractive index of 1.622, and the birefringence is 0.031, with the higher index for a field along c.", "Born charges in e, as means over directions: K +1.31, I +3.45 (principal values +3.25, +3.25 and +3.85), O −1.19 (principal values −1.66, −0.99 and −0.92).", "Static permittivity, with the ions free and the cell held: 5.85 in the plane of a and b and 5.34 along c, with a mean of 5.68. Of the 3.05 that the ions add to the mean, 1.13 comes from the vibration at 105 cm⁻¹ (kinetic energy 75% O and 24% K), 0.51 from that at 140 cm⁻¹ (59% K and 31% O) and 0.40 from that at 306 cm⁻¹ (81% O and 18% I). The polar vibrations' mean frequency, weighted by what each adds and taken over inverse squares, is 138 cm⁻¹.", "Optical vibrations at Γ, without the longitudinal shift, run from 70 to 853 cm⁻¹, and number 33. The lowest one's kinetic energy is 65% I, 22% O and 13% K, and the highest one's 84% O and 16% I. With the field that a long polar wave brings, the highest frequency in any direction is 878 cm⁻¹."]}, "run_times": {"this_calculation": ["VASP, r²SCAN finite-field permittivity and Born charges with their ground state (12 atoms, 4×4×4 k-mesh): 31 min on 16 vCPUs (Intel Xeon).", "VASP, r²SCAN forces in one displaced cell for Γ phonons, 10 runs (12 atoms, 4×4×4 k-mesh): 62 s to 1.8 min each on 16 vCPUs, summing to 14 min.", "Together these used 12 vCPU-hours."]}}